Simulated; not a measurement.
{"formula": "HfMn2Ni9", "space_group": "P4/mmm", "property": "magnetic ground state among collinear orders", "method": {"name": "r²SCAN", "program": "dft", "known_error": "On metals of V to Ni other than oxides and halides in our tests, it told rightly whether a magnet has a net moment or is an antiferromagnet in 82 of 96, made strong magnets' net moments 14% too large on average, and gave moments to 13 of 22 that have no magnetic order. Its competing phases and elements may have used any of our builds. Put on one zero, their energies agreed within 0.13 meV per atom in nine of ten, but about one magnetic run in fifty ended in another state."}, "notes": ["The moments are spins alone, and a site's is that within a sphere whose radius is about 0.4 of its atom's shortest bond.", "A label such as Ni1 counts that element's sites, in the structure's order.", "The values with spin–orbit coupling rest on a further run, with no atom moved and the spins started along c. All the others leave it out.", "Moments that are too large can reverse the polarisation's sign, as they do in iron.", "In our tests r²SCAN made most magnetic metals' net moments too large, a few by over half. A weak moment can be several times too large, and even a large one may not be real."], "caution": "Some of these results are doubtful; see the notes after them.", "values": {"magnetic_order": "ferromagnetic", "kind_of_order_is_decided_in_this_method": true, "net_moment_μB_per_formula_unit": 11.23, "magnetisation_T": 0.93, "site_moments_μB": {"Hf": -0.09, "Mn": 3.62, "Ni1": 0.06, "Ni2": 0.79, "Ni3": 0.7, "Ni4": 0.4}, "spin_polarisation_at_fermi_level_percent": -9, "with_spin_orbit": {"sizes_of_spin_moments_μB": {"Mn": 3.62, "Ni": {"from": 0.07, "to": 0.81}}, "net_spin_moment_μB_per_formula_unit": 11.4}, "without_it_on_the_same_k_points": {"sizes_of_spin_moments_μB": {"Mn": 3.62, "Ni": {"from": 0.07, "to": 0.81}}, "net_spin_moment_μB_per_formula_unit": 11.43}, "list_of_orders": [{"order": "parallel spins", "energy_meV_per_magnetic_atom": 0}, {"order": "spins opposed in none of the Mn–Mn pairs at 3.45 Å, none at 3.61 Å and all at 7.32 Å", "energy_meV_per_magnetic_atom": 6.6}, {"order": "spins opposed in none of the Mn–Mn pairs at 3.45 Å, 1/4 at 3.61 Å and none at 7.32 Å", "energy_meV_per_magnetic_atom": 62}, {"order": "spins opposed in all of the Mn–Mn pairs at 3.45 Å, none at 3.61 Å and none at 7.32 Å", "energy_meV_per_magnetic_atom": 76}]}, "structure": {"cell": {"a": 3.61, "c": 10.77}, "sites": [["Hf", "1a", 0, 0, 0], ["Mn", "2g", 0, 0, 0.3397], ["Ni", "1c", 0.5, 0.5, 0], ["Ni", "2e", 0, 0.5, 0.5], ["Ni", "2h", 0.5, 0.5, 0.3366], ["Ni", "4i", 0, 0.5, 0.1761]], "relaxed_in": "r²SCAN", "starting_structure": "a calculated one from the Alexandria database"}, "ground_state": {"method": "r²SCAN", "program": "dft", "energy_above_hull_meV_per_atom": 33}, "notes_on_the_results": {"notes": ["By their coarse meshes of k-points, the list's energies can be several meV off.", "The polarisation is averaged over about 0.1 eV, and is negative since it favours the minority spin.", "This is the lowest state found from 14 collinear starts. The list's distances and energies, per magnetic atom, are from rougher runs with fewer k-points, on the structure relaxed from parallel spins. With the two compared states relaxed and with the full k-points, the best other state lies 5.6 meV per magnetic atom higher. The list leaves out further states, from +80 up. The atoms that count as magnetic here are all of the Mn and 4/9 of the Ni."]}}